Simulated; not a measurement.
{"formula": "CaIn12Sn6", "space_group": "R-3", "property": "Mössbauer parameters", "of": {"nucleus": "119Sn"}, "method": {"name": "r²SCAN", "program": "dft", "known_error": "In our tests its isomer shifts missed 27 measured ones by 0.12 mm/s on average, and its splittings were typically a quarter off, and too large for tin(II)."}, "notes": ["The parameters are for atoms at rest. Velocities are for the γ ray of 23.87 keV. The splitting has the sign of eQVzz, for the excited level's tabulated quadrupole moment Q of −132 mb (Stone, IAEA, INDC(NDS)-0833, 2021).", "The isomer shift is against CaSnO₃ or SnO₂, from the density at the nucleus by a straight line that is fitted to the measured shifts of 27 sites. How well it ranks similar crystals hasn't been tested.", "Spin–orbit coupling is left out, which can move the gradients at and beside In and Sn. In our tests it moved some heavy elements' by next to nothing, and Bi's in Bi₂Se₃ by over half.", "The remaining notes are on the crystal's structure and ground state.", "r²SCAN puts grey tin, the reference for Sn, about 0.1 eV per atom too far below white tin, the metal (against the real difference in Mehl et al., arXiv:2010.07168). So a metal's formation energy can be about 0.1 eV too high for each Sn atom, as our fit to measured intermetallics also finds, with a wide scatter. That changes its energy above the hull only where elemental Sn is a competing phase."], "values": {"sites": {"Sn": {"isomer_shift_mm_per_s": 2.53, "quadrupole_splitting_mm_per_s": -0.98, "Vzz_1e21_V_per_m2": 11.6, "asymmetry": 0.37, "Vzz_axis": "towards a neighbouring In"}}}, "structure": {"cell": {"a": 10.38, "c": 17.175}, "sites": [["Ca", "3a", 0, 0, 0], ["In", "18f", -0.0019, 0.1742, 0.1716], ["In", "18f", 0.0853, 0.2137, 0.4227], ["Sn", "18f", 0.0216, 0.475, 0.3535]], "relaxed_in": "r²SCAN", "starting_structure": "a calculated one from the Alexandria database"}, "ground_state": {"method": "r²SCAN", "program": "dft", "energy_above_hull_meV_per_atom": 79, "magnetic_order": "none"}, "notes_on_the_results": {"notes": ["By Löwdin's projections, Sn's valence shell holds 1.49 s and 2.50 p electrons, of which the p orbital along the axis of Vzz holds 0.74 electrons, and the two across it 0.88 each on average. These counts move charge from anions to cations, so they compare only between sites with like neighbours, and to about 0.03 electron. In our tests an imbalance of under 0.2 electron followed the gradient poorly. In a few test crystals an s electron was worth about +3.6 mm/s of shift, and a p electron −0.4."]}, "run_times": {"this_property": ["r²SCAN single point with electric field gradients, 2 runs (19 atoms): 19 s (175 k-points) and 40 s (400 k-points) on 16 vCPUs (Intel Xeon).", "r²SCAN single point (19 atoms, 175 k-points): 35 s on 16 vCPUs (Intel Xeon).", "Together these used 25 vCPU-minutes."]}}